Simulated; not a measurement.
{"formula": "EuSiF6", "space_group": "R-3m", "property": "phonon spectrum", "method": {"name": "harmonic phonons by finite displacements in r²SCAN", "program": "Our DFT code for the forces and phonopy 4.13 for the interpolation, with our own scripts for the force constants and sums", "known_error": "In our tests of r²SCAN, 11 of 136 crystals with a measured structure had an imaginary mode, and in 7 crystals whose lowest mode was at 20i to 73i cm⁻¹, VASP's lay within 9 cm⁻¹ of it."}, "notes": ["The force constants are from frozen waves at 6 distinct wavevectors, on a superlattice that is at least 11 Å across.", "The LO–TO splitting is from Born charges and ε∞ found by perturbation theory in our DFT code with PBEsol+U, on the crystal as relaxed in PBEsol+U, with a U of 8.8 eV on Eu, so the longitudinal modes and the highest frequency are less sure than the rest.", "The optical frequencies at Γ are without the shift of the longitudinal modes.", "The zone's boundary is listed only where a wave doubles the cell.", "The dispersion's lines are in the reciprocal axes of the conventional cell, and run from Γ up to the wave that doubles the primitive cell. A point with * is interpolated, which is least sure for the lowest branches, and can make a real mode imaginary. At ζ = 0 the longitudinal modes have their shift for that direction.", "A negative frequency is an imaginary one.", "Wavevectors q are in the reciprocal axes of the conventional cell. After ≡ comes the shortest equivalent one.", "The remaining notes are on the crystal's structure and ground state.", "r²SCAN can make the volume of a compound of divalent Eu 5% too small.", "Going by its formulas, the lowest mixture of competing phases holds more trivalent Eu than the crystal does. r²SCAN binds that ion too weakly, and so puts the crystal too low against that mixture, by up to about 30 meV per atom.", "r²SCAN puts europium's filled 4f states too high, so the real gap may be much wider than r²SCAN's.", "r²SCAN can choose the wrong magnetic order, or give one to a crystal that really has none."], "caution": "Some of these results are doubtful; see the notes after them.", "values": {"has_imaginary_modes": true, "most_imaginary_frequency_cm-1": -18, "most_imaginary_at": "Γ", "highest_frequency_cm-1": 832, "optical_frequencies_at_gamma_cm-1": [-18, 88, 88, 129, 149, 149, 290, 290, 304, 406, 411, 411, 453, 453, 495, 499, 499, 676, 705, 705, 720], "highest_longitudinal_frequency_at_gamma_cm-1": 829, "frequencies_at_zone_boundary_cm-1": {"q = (1/2, 0, 1/2)": [57, 73, 76, 109, 111, 124, 131, 134, 171, 269, 292, 299, 389, 406, 414, 454, 470, 483, 483, 514, 668, 711, 714, 832], "q = (0, 1/2, 1)": [61, 74, 81, 98, 102, 140, 143, 162, 165, 245, 279, 289, 378, 404, 421, 456, 475, 482, 508, 533, 666, 692, 753, 761], "q = (0, 0, 3/2) ≡ (0, 1, 1/2)": [88, 88, 93, 93, 104, 120, 163, 163, 200, 219, 280, 280, 383, 383, 411, 472, 472, 522, 522, 524, 666, 711, 711, 747]}, "dispersion_cm-1": {"(ζ, 0, 0)": {"ζ = 0": [-18, 0, 0, 0, 88, 129, 149, 149, 160, 289, 290, 304, 406, 411, 411, 453, 465, 495, 499, 499, 676, 705, 720, 811], "ζ = 3/8*": [44, 44, 80, 80, 99, 119, 140, 150, 159, 278, 286, 290, 400, 408, 411, 456, 469, 488, 500, 503, 672, 701, 734, 797], "ζ = 3/4*": [69, 70, 82, 84, 105, 146, 148, 153, 156, 256, 283, 284, 386, 398, 417, 463, 476, 487, 504, 507, 665, 708, 746, 767], "ζ = 9/8*": [70, 75, 77, 91, 95, 146, 149, 153, 161, 257, 281, 284, 385, 394, 419, 465, 473, 488, 502, 509, 664, 716, 740, 766], "ζ = 3/2": [61, 74, 81, 98, 102, 140, 143, 162, 165, 245, 279, 289, 378, 404, 421, 456, 475, 482, 508, 533, 666, 692, 753, 761]}, "(ζ, ζ, 0)": {"ζ = 0": [-18, 0, 0, 0, 88, 129, 149, 149, 160, 289, 290, 304, 406, 411, 411, 453, 465, 495, 499, 499, 676, 705, 720, 811], "ζ = 1/6*": [31, 36, 67, 75, 86, 132, 132, 145, 165, 285, 287, 292, 402, 409, 412, 454, 468, 488, 498, 505, 673, 701, 729, 802], "ζ = 1/4*": [43, 52, 80, 88, 111, 124, 131, 144, 166, 272, 285, 289, 394, 409, 415, 455, 472, 480, 501, 512, 671, 698, 738, 792], "ζ = 1/3*": [54, 64, 80, 91, 123, 126, 138, 145, 167, 259, 282, 288, 386, 407, 418, 455, 476, 477, 504, 521, 668, 695, 745, 778], "ζ = 1/2": [61, 74, 81, 98, 102, 140, 143, 162, 165, 245, 279, 289, 378, 404, 421, 456, 475, 482, 508, 533, 666, 692, 753, 761]}, "(0, 0, ζ)": {"ζ = 0": [-18, 0, 0, 0, 88, 88, 149, 149, 204, 289, 289, 304, 406, 411, 411, 453, 453, 499, 499, 513, 676, 705, 705, 829], "ζ = 3/8*": [43, 43, 54, 92, 99, 99, 138, 138, 179, 292, 292, 298, 404, 406, 406, 460, 460, 485, 485, 516, 672, 721, 721, 823], "ζ = 3/4": [62, 62, 101, 101, 102, 113, 145, 145, 155, 278, 288, 288, 396, 396, 412, 466, 466, 480, 480, 511, 664, 734, 734, 793], "ζ = 9/8*": [77, 78, 78, 90, 90, 140, 162, 162, 163, 248, 280, 280, 387, 387, 418, 470, 470, 503, 503, 512, 664, 722, 722, 758], "ζ = 3/2": [88, 88, 93, 93, 104, 120, 163, 163, 200, 219, 280, 280, 383, 383, 411, 472, 472, 522, 522, 524, 666, 711, 711, 747]}}, "density_of_states": {"bin_width_cm-1": 50, "percent_of_modes": [1, 15, 15, 6, 1, 12, 0, 5, 8, 14, 7, 0, 0, 5, 8, 3, 1], "percent_imaginary": "<0.1"}, "mean_frequency_cm-1": null, "zero_point_energy_meV_per_atom": null, "vibrational_entropy_J_per_K_mol_atoms": null, "isochoric_heat_capacity_J_per_K_mol_atoms": null}, "structure": {"cell": {"a": 6.981, "c": 6.664}, "sites": [["Eu", "3a", 0, 0, 0], ["Si", "3b", 0, 0, 0.5], ["F", "18h", 0.1128, 0.8872, 0.6504]], "relaxed_in": "r²SCAN", "starting_structure": "a calculated one, made by putting other elements into a structure from the Materials Project or the Crystallography Open Database and relaxing it with the learned potential PET-OMat"}, "ground_state": {"method": "r²SCAN", "program": "our DFT code", "energy_above_hull_meV_per_atom": 0, "magnetic_order": "ferromagnetic", "kind_of_order_is_decided_in_this_method": false}, "notes_on_the_results": {"notes": ["There are imaginary modes at 1 of the 6 wavevectors that were calculated. The lowest calculated mode is 18i cm⁻¹ at Γ. It has 100% of its kinetic energy on F, and moves the atoms mostly perpendicular to c. F moves furthest. So the crystal would probably distort at 0 K, unless zero-point motion prevents it. Heat can make such a structure stable, which harmonic phonons can't show.", "The sums over the modes don't count as values, since they need every mode to be real. With every imaginary mode taken as a real one of the same size, the sums over the zone give a mean frequency of 349 cm⁻¹, a zero-point energy of 64.8 meV per atom, and at 298 K an entropy of 22.3 and a heat capacity of 19.1 J/(K·mol of atoms). The lowest gap in the spectrum runs from 204 to 219 cm⁻¹.", "The forces are those of its calculated ferromagnetic order at 0 K.", "The remaining notes are on the crystal's structure and ground state.", "The magnetic order is undecided, since the lowest states are too close to rank with confidence.", "The gap depends on the order: in r²SCAN and on the same k-points, another state, with opposed spins and no net moment, has a gap that is 0.18 eV wider."]}, "run_times": {"this_property": ["Our DFT code, r²SCAN single point (8 atoms, 432 k-points, spin-polarised): 16 s on 4 vCPUs (Intel Xeon).", "Our DFT code, r²SCAN single point, 38 runs (spin-polarised): from 22 s (8 atoms, 432 k-points) to 2.5 min (32 atoms, 108 k-points) on 16 vCPUs, summing to 34 min.", "Our DFT code, PBEsol+U single point, 2 runs (8 atoms, spin-polarised): 4 s (100 k-points) and 8 s (432 k-points) on 4 vCPUs (Intel Xeon).", "Our DFT code, PBEsol+U relaxation (8 atoms, 100 k-points, spin-polarised, 7 steps): 9 s on 4 vCPUs (Intel Xeon).", "Our DFT code, PBEsol+U single point with band energies, 2 runs (8 atoms, 432 k-points, spin-polarised): 7 s (bands at 29 k-points) and 9 s (bands at 82 k-points) on 4 vCPUs (Intel Xeon).", "Our DFT code, PBEsol+U DFPT permittivity and Born charges with their ground state (8 atoms, 100 k-points, further k-points of its own for the field's response, spin-polarised): 16 s on 4 vCPUs (Intel Xeon).", "phonopy, phonon spectrum and thermal properties from given force constants (8 atoms): 2 s on 4 vCPUs (Intel Xeon).", "phonopy, phonon density of states from given force constants (8 atoms): 1 s on 4 vCPUs (Intel Xeon).", "phonopy, phonon dispersion from given force constants (8 atoms): 2 s on 4 vCPUs (Intel Xeon).", "Together these used 9.3 vCPU-hours."]}}